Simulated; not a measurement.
{"material": "amorphous Sm₀.₉Zr₀.₁O₁.₅₅ on 4H-SiC", "family": "amorphous insulators on GaN and silicon carbide", "design": {"channel": "4H-SiC", "host": "Sm", "guest": "Zr", "share": 0.1, "nitrogen": 0}, "what": "one cell of amorphous Sm₀.₉Zr₀.₁O₁.₅₅", "formula": "Sm34Zr4O59", "method": "Quenched from the melt with the learned potential PET-MAD, which also gave the vibrations, and relaxed with its cell in r²SCAN (our DFT code). The gap with vibrations is from one snapshot, so its difference from the gap at rest is noisy. A gap is at Γ. It passes over one filled level for every 20 anions, and up to as many empty ones that are spread over fewer than ten atoms. The optical permittivity is from r²SCAN in VASP.", "check_against_measurements": {"summary": "Barriers for holes were compared with 18 photoemission values from three groups, mostly of simple oxides on GaN. A change of insulator within one group's values was 0.63 eV off, against 1.03 eV for predicting no change, but among the metal oxides alone it was hardly better than predicting no change. Barriers for electrons failed the same check (1.6 eV off, no better than no change), and oxynitrides, the interface's own dipole and the other properties are unchecked.", "properties": {"barrier for holes": {"bar": "missed, with an error in a change of 0.63 eV, where 0.5 was allowed and predicting no change gives 1.03", "least_change_taken_as_resolved": "0.65 eV"}}, "failed": {"barrier for electrons": "an error in a change of 1.63 eV, against a bar of 0.50 and 1.60 for predicting no change"}}, "known_limit": "Against 12 measured cases on GaN and SiC, ten of this method's conduction edges were within about 0.8 eV, as often high as low. MgO's was about 3 eV too low, and that of an oxide of Al and Ti 1.5 eV too high. So a change in the barrier for electrons between insulators was no better than predicting none. Where our DFT code holds a lanthanide's 4f shell in the core, it uses pslibrary's PAW files with an added f projector. That projector was set by agreement with VASP, so a repeat in VASP isn't wholly independent.", "caveats": ["The learned potential treated Sm as Y. DFT has Sm with its 4f shell in the core, so the edges leave out any 4f levels.", "By our own rule, a cell is partly crystallised if its cations' strongest Bragg peak is over half a perfect crystal's. Glassy ones have 0.15 to 0.4 of it, and some lie between.", "The hybrid's gaps of these glasses can miss those of real films by about 2 eV either way. Silica's is 9.9 eV against a measured 8.9 (Afanas'ev and Stesmans, 2000), and MgO's barriers on GaN are 2.3 eV for holes and 0.1 for electrons, against a measured 1.2 and 2.8 (Supardan and colleagues, 2019)."], "quench_ps": 13.8, "partly_crystallised": false, "density_g_cm3": 6.595, "optical_permittivity_zz": 3.825, "gap_ev": {"r2scan": 3.614, "hse06": 4.593, "dielectric_dependent_pbe0": 5.428, "dielectric_dependent_pbe0_with_vibrations": 5.003}, "cations": {"Sm": {"anions_around": 6.059, "median_bond_angstrom": 2.343}, "Zr": {"anions_around": 6.0, "median_bond_angstrom": 2.121}}, "largest_force_left_ev_angstrom": 0.043, "structure_from_learned_potential": {"lattice_angstrom": [[11.45, 0.0, 0.0], [0.0, 11.45, 0.0], [0.0, 0.0, 11.45]], "sites_fractional": [["O", 0.9166, 0.0356, 0.3283], ["Sm", 0.3055, 0.282, 0.1774], ["O", 0.4052, 0.2177, 0.5606], ["O", 0.471, 0.4343, 0.64], ["Sm", 0.2861, 0.1524, 0.4231], ["O", 0.5959, 0.474, 0.2747], ["O", 0.8906, 0.1378, 0.5906], ["Sm", 0.5621, 0.1311, 0.9671], ["O", 0.0206, 0.6964, 0.993], ["O", 0.4743, 0.1795, 0.8067], ["O", 0.9812, 0.0785, 0.0728], ["O", 0.4778, 0.9134, 0.2174], ["O", 0.6515, 0.2117, 0.1307], ["O", 0.7785, 0.735, 0.2455], ["Sm", 0.8561, 0.3544, 0.8929], ["Sm", 0.8547, 0.5209, 0.6377], ["O", 0.56, 0.9423, 0.9821], ["O", 0.5099, 0.676, 0.817], ["Sm", 0.3451, 0.9671, 0.1034], ["Zr", 0.8023, 0.8875, 0.3369], ["O", 0.8718, 0.8701, 0.5117], ["O", 0.1137, 0.8614, 0.5432], ["Sm", 0.7904, 0.2653, 0.4765], ["Sm", 0.1546, 0.5164, 0.7567], ["Sm", 0.6703, 0.5996, 0.8914], ["O", 0.2531, 0.6586, 0.8456], ["O", 0.7114, 0.2221, 0.8833], ["O", 0.9826, 0.4318, 0.7703], ["O", 0.3259, 0.879, 0.9331], ["O", 0.5501, 0.436, 0.922], ["O", 0.7695, 0.7385, 0.984], ["O", 0.1896, 0.3471, 0.3314], ["Sm", 0.5438, 0.0962, 0.2656], ["Sm", 0.0094, 0.4109, 0.3361], ["O", 0.6309, 0.1795, 0.4095], ["Zr", 0.4328, 0.5899, 0.2328], ["Sm", 0.5447, 0.0823, 0.565], ["O", 0.4084, 0.5026, 0.396], ["O", 0.9446, 0.3831, 0.5228], ["Sm", 0.0374, 0.2603, 0.657], ["Sm", 0.4837, 0.8665, 0.8201], ["O", 0.9356, 0.1969, 0.8197], ["O", 0.2607, 0.6176, 0.6148], ["O", 0.6698, 0.2131, 0.6328], ["O", 0.775, 0.6865, 0.7391], ["Sm", 0.3141, 0.2621, 0.7383], ["Sm", 0.2124, 0.7947, 0.6876], ["O", 0.2258, 0.0881, 0.2353], ["O", 0.0935, 0.593, 0.418], ["O", 0.0184, 0.6705, 0.6714], ["Sm", 0.7125, 0.8098, 0.6032], ["Sm", 0.0418, 0.0519, 0.881], ["Sm", 0.6226, 0.8071, 0.12], ["O", 0.4064, 0.4349, 0.126], ["O", 0.1929, 0.3773, 0.6283], ["Sm", 0.1474, 0.6868, 0.2437], ["O", 0.2791, 0.6414, 0.0945], ["Sm", 0.6824, 0.6004, 0.3866], ["Sm", 0.7813, 0.0975, 0.7473], ["O", 0.4224, 0.2469, 0.3124], ["Sm", 0.5199, 0.3573, 0.4523], ["O", 0.699, 0.4367, 0.5009], ["Sm", 0.0697, 0.9863, 0.2131], ["Sm", 0.9195, 0.7728, 0.8394], ["O", 0.4144, 0.1436, 0.0892], ["Sm", 0.6118, 0.4025, 0.1049], ["Sm", 0.5894, 0.3363, 0.7563], ["Zr", 0.0027, 0.727, 0.4956], ["Sm", 0.0019, 0.014, 0.5057], ["Sm", 0.8285, 0.1431, 0.1805], ["Sm", 0.4594, 0.8283, 0.4009], ["O", 0.3201, 0.7047, 0.3258], ["O", 0.5525, 0.707, 0.286], ["O", 0.841, 0.6482, 0.4893], ["O", 0.8713, 0.2878, 0.2923], ["Sm", 0.8786, 0.6313, 0.1076], ["O", 0.4248, 0.0163, 0.4256], ["O", 0.654, 0.9069, 0.4341], ["Sm", 0.3868, 0.5407, 0.9538], ["O", 0.6291, 0.957, 0.7009], ["O", 0.0106, 0.8148, 0.3191], ["O", 0.1053, 0.862, 0.8432], ["O", 0.5786, 0.6958, 0.5235], ["Sm", 0.2423, 0.4848, 0.4775], ["O", 0.3945, 0.8308, 0.6495], ["O", 0.2788, 0.4111, 0.8607], ["O", 0.1653, 0.1525, 0.7753], ["O", 0.0149, 0.5447, 0.203], ["Zr", 0.1902, 0.761, 0.9724], ["O", 0.1269, 0.1476, 0.5176], ["O", 0.7207, 0.9801, 0.2078], ["Sm", 0.4505, 0.623, 0.6417], ["O", 0.89, 0.9537, 0.8074], ["O", 0.7436, 0.4508, 0.7767], ["O", 0.5392, 0.6323, 0.0681], ["O", 0.177, 0.8588, 0.1276], ["O", 0.7841, 0.4793, 0.0316]]}, "structure_after_r2scan": {"lattice_angstrom": [[11.97, -0.07, 0.424], [-0.07, 11.564, 0.02], [0.424, 0.02, 11.696]], "sites_fractional": [["O", 0.9022, 0.0311, 0.3218], ["Sm", 0.3068, 0.2803, 0.1838], ["O", 0.4062, 0.2051, 0.5664], ["O", 0.4665, 0.4186, 0.6576], ["Sm", 0.2913, 0.1403, 0.4332], ["O", 0.5957, 0.4676, 0.2772], ["O", 0.8913, 0.1392, 0.5887], ["Sm", 0.5613, 0.1222, 0.9638], ["O", 0.0208, 0.6974, 0.9796], ["O", 0.4716, 0.188, 0.8182], ["O", 0.9854, 0.0836, 0.0709], ["O", 0.4727, 0.9027, 0.2281], ["O", 0.6545, 0.2039, 0.1255], ["O", 0.7837, 0.7442, 0.2516], ["Sm", 0.8578, 0.3545, 0.8949], ["Sm", 0.8681, 0.525, 0.6406], ["O", 0.5401, 0.9296, 0.9894], ["O", 0.5102, 0.6677, 0.8168], ["Sm", 0.3503, 0.9562, 0.107], ["Zr", 0.7876, 0.8927, 0.3419], ["O", 0.8606, 0.8692, 0.5042], ["O", 0.1023, 0.8658, 0.5398], ["Sm", 0.7889, 0.2604, 0.4772], ["Sm", 0.1562, 0.5267, 0.7531], ["Sm", 0.6703, 0.602, 0.8962], ["O", 0.2643, 0.6799, 0.825], ["O", 0.7117, 0.2233, 0.8811], ["O", 0.9866, 0.4354, 0.7685], ["O", 0.3152, 0.8942, 0.9278], ["O", 0.5506, 0.4362, 0.9285], ["O", 0.7702, 0.7396, 0.988], ["O", 0.1899, 0.3645, 0.3214], ["Sm", 0.5422, 0.0913, 0.2673], ["Sm", 0.0099, 0.4147, 0.3352], ["O", 0.6283, 0.1763, 0.4095], ["Zr", 0.4579, 0.5779, 0.2451], ["Sm", 0.544, 0.0674, 0.5715], ["O", 0.4339, 0.52, 0.4328], ["O", 0.9415, 0.3812, 0.5215], ["Sm", 0.0428, 0.2641, 0.6502], ["Sm", 0.4722, 0.8576, 0.8203], ["O", 0.9355, 0.196, 0.8145], ["O", 0.2609, 0.6311, 0.6022], ["O", 0.6674, 0.1999, 0.6334], ["O", 0.7769, 0.6869, 0.7432], ["Sm", 0.3207, 0.2735, 0.7395], ["Sm", 0.2158, 0.8102, 0.6708], ["O", 0.2284, 0.0829, 0.2418], ["O", 0.0886, 0.5989, 0.4145], ["O", 0.013, 0.6724, 0.6613], ["Sm", 0.7094, 0.8045, 0.614], ["Sm", 0.0432, 0.0552, 0.8762], ["Sm", 0.624, 0.8082, 0.1265], ["O", 0.4077, 0.442, 0.137], ["O", 0.2005, 0.3892, 0.6204], ["Sm", 0.1502, 0.6827, 0.2303], ["O", 0.2535, 0.6481, 0.0612], ["Sm", 0.6863, 0.5926, 0.3964], ["Sm", 0.7838, 0.0935, 0.7472], ["O", 0.4169, 0.2501, 0.3206], ["Sm", 0.518, 0.3482, 0.4639], ["O", 0.6922, 0.4277, 0.5079], ["Sm", 0.0708, 0.9894, 0.2093], ["Sm", 0.9237, 0.7725, 0.8318], ["O", 0.424, 0.1382, 0.1018], ["Sm", 0.611, 0.3918, 0.1026], ["Sm", 0.5988, 0.3365, 0.7582], ["Zr", 0.999, 0.7319, 0.4853], ["Sm", 0.9953, 0.0143, 0.491], ["Sm", 0.8274, 0.1429, 0.1783], ["Sm", 0.4635, 0.8201, 0.4176], ["O", 0.3184, 0.6627, 0.3111], ["O", 0.5626, 0.7034, 0.2965], ["O", 0.8459, 0.6448, 0.4861], ["O", 0.8744, 0.2868, 0.2902], ["Sm", 0.8789, 0.6339, 0.1056], ["O", 0.4265, 0.0096, 0.4292], ["O", 0.6442, 0.9077, 0.4454], ["Sm", 0.3849, 0.5469, 0.956], ["O", 0.6273, 0.9536, 0.7161], ["O", 0.027, 0.822, 0.3254], ["O", 0.1063, 0.8663, 0.831], ["O", 0.5848, 0.6884, 0.536], ["Sm", 0.2468, 0.5029, 0.4583], ["O", 0.4043, 0.8446, 0.6352], ["O", 0.2759, 0.4278, 0.8578], ["O", 0.166, 0.1615, 0.7661], ["O", 0.0104, 0.5513, 0.2013], ["Zr", 0.1859, 0.7696, 0.9571], ["O", 0.1195, 0.1509, 0.5062], ["O", 0.7123, 0.9793, 0.2146], ["Sm", 0.4426, 0.6071, 0.6427], ["O", 0.8947, 0.9549, 0.8061], ["O", 0.7517, 0.4509, 0.7829], ["O", 0.5337, 0.6361, 0.0797], ["O", 0.1718, 0.8589, 0.1169], ["O", 0.7783, 0.4818, 0.0353]]}, "run_times": ["r²SCAN and HSE06 on the channel's crystal in our DFT code (8 atoms): 8 s on 16 vCPUs (Intel Xeon).", "melt, quench and vibrations of the glass with PET-MAD, 6 runs (97 atoms): 1,424 to 1,512 s each on 4 vCPUs (AMD EPYC).", "r²SCAN relaxation of the glass in our DFT code, 6 runs (97 atoms): 124 to 376 s each on 16 vCPUs (AMD EPYC, Intel Xeon).", "levels of the glass in our DFT code, once with HSE06 and twice with dielectric-dependent PBE0, 6 runs (97 atoms): 243 to 1,049 s each on 16 vCPUs (AMD EPYC, Intel Xeon).", "melt and quench of the insulator on the channel with PET-MAD, 10 runs (269 atoms): 1,135 to 3,112 s each on 16 vCPUs (AMD EPYC).", "r²SCAN relaxation of the stack in our DFT code, 10 runs (365 atoms): 235 to 446 s each on 16 vCPUs (AMD EPYC)."]}